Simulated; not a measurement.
{"formula": "K2PuI4Br2", "space_group": "C2/m", "property": "Bader charges", "method": {"name": "r²SCAN+U (U = 1 eV on Pu), with Bader's analysis of the density", "program": "our DFT code", "known_error": "In our tests on over 100 crystals, our DFT code's and VASP's mean charges of an element differed by 0.01 e in the median, and by about 0.3 e at most, in perchlorates, where our DFT code's match a calculation with all the electrons."}, "notes": ["A Bader charge is not an oxidation state: in a salt it's usually smaller, and in an alloy it also counts how the atoms share the space.", "Our own script averages the atoms' charges, and gives any maximum of the density on a bond between two like atoms of a non-metal or metalloid to those atoms.", "The values leave out spin–orbit coupling.", "The remaining notes are on the crystal's structure and ground state.", "r²SCAN+U can choose the wrong magnetic order, or give one to a crystal that really has none."], "caution": "The crystal's structure or ground state is in some doubt; see the notes after the results.", "values": {"mean_charges_e": {"K": 0.88, "Pu": 1.94, "I": -0.6, "Br": -0.65}, "mean_basin_volumes_Å3": {"K": 25.8, "Pu": 20.3, "I": 54.3, "Br": 43.9}}, "structure": {"cell": {"a": 13.873, "b": 8.219, "c": 8.359, "beta": 127.39}, "sites": [["K", "4i", 0.2484, 0, 0.7584], ["Pu", "2a", 0, 0, 0], ["I", "8j", 0.048, 0.2526, 0.3003], ["Br", "4i", 0.2396, 0, 0.1455]], "relaxed_in": "r²SCAN+U (U = 1 eV on Pu)", "starting_structure": "a calculated one from the Alexandria database"}, "ground_state": {"method": "r²SCAN+U", "program": "our DFT code", "energy_above_hull_meV_per_atom": 64, "magnetic_order": "antiferromagnetic"}, "notes_on_the_results": {"notes": ["The remaining notes are on the crystal's structure and ground state.", "The ground state's moments on plutonium are the spins alone, without the orbital moments that spin–orbit coupling brings. The real moments on plutonium, and their order, may be quite different, or they may vanish."]}, "run_times": {"this_property": ["Our DFT code, r²SCAN+U single point with Bader charges (18 atoms, 64 k-points, spin-polarised): 62 s on 16 vCPUs (AMD EPYC)."]}}